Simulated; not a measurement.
{"formula": "SrCaZnSbAs", "space_group": "Cmc2_1", "property": "refractive index and optical absorption", "method": {"name": "r²SCAN+rVV10 by independent particles, moved to HSE06's gap, without excitons, local fields, phonons or spin–orbit coupling", "program": "dft", "known_error": "In our tests on 54 crystals with direct gaps over 1.2 eV, it missed the refractive index measured below the gap by 3% on average, while Abbe numbers were about a quarter too high, and absorption near the edge was often only half the measured."}, "notes": ["If p, d or f levels of Sb form a band edge, spin–orbit coupling mixes them, which can brighten a weak or forbidden transition, though not one that parity forbids, and can shrink the spread between polarisations.", "Coordinates of k are in the reciprocal axes of the conventional cell."], "caution": "Some of these results are doubtful; see the notes after them.", "structure": {"cell": {"a": 4.333, "b": 17.938, "c": 7.208}, "sites": [["Sr", "4a", 0, 0.01, 0], ["Ca", "4a", 0, 0.1939, 0.2448], ["Zn", "4a", 0, 0.3647, 0.0733], ["Sb", "4a", 0, 0.1705, 0.7556], ["As", "4a", 0, 0.4222, 0.7699]], "relaxed_in": "r²SCAN+rVV10", "starting_structure": "a calculated one from the Open Quantum Materials Database"}, "values": {"refractive_index_at_long_wavelengths": 3.05, "electronic_permittivity": 9.28, "refractive_index_at_589_nm": 3.86, "refractive_index_at_589_nm_by_polarisation": {"along a": 4.14, "along b": 3.72, "along c": 3.72}, "birefringence_at_long_wavelengths": 0.226, "birefringence_at_589_nm": 0.42, "abbe_number": null, "onset_of_direct_absorption_at_1_per_μm_eV": 1.84, "onset_above_band_gap_eV": 1.13, "onset_of_direct_absorption_at_10_per_μm_eV": 2.25, "direct_absorption_at_589_nm_per_μm": 5.7, "efficiency_of_an_ideal_solar_cell_0.5_μm_thick_by_direct_absorption_percent": 7.5}, "ground_state": {"method": "r²SCAN+rVV10", "program": "dft", "energy_above_hull_meV_per_atom": 55, "magnetic_order": "none"}, "notes_on_the_results": {"notes": ["Every transition is moved up by 0.31 eV, which makes the least direct gap 1.39 eV, as in HSE06. The band gap in HSE06 is 0.70 eV, and without phonons nothing is absorbed between the two.", "The transition across r²SCAN+rVV10's least direct gap, at a point near k = (0, 0.17, 0), is forbidden or nearly so: its Kane energy 2|p|²/m is under 0.01 eV. The first transition at that point whose mean Kane energy is 1 eV or more lies 0.41 eV higher.", "Direct absorption that is under 1 per μm, but can still matter in a thick piece, begins at the least direct gap of 1.39 eV.", "Some polarisation reaches 1 per μm at 1.81 eV, and at 1.97 eV all of them do, a spread of 0.17 eV. By axis, it is first reached at 1.82 eV along a, 1.97 eV along b and 1.81 eV along c.", "Up to 8 eV, the mean ε₂, smoothed by 0.1 eV, has a peak of 15 at 3.2 eV.", "Light of 589 nm lies above the direct gap, so the index there is the real part of a complex one, which we haven't tested and which can change fast with the wavelength. The mean index rises by 0.5137 from 656 to 486 nm, for an Abbe number of 5.6, which doesn't count, since the crystal absorbs at or near those wavelengths.", "Sunlight (AM1.5G) offers 60.6 mA/cm² above the band gap of 0.70 eV, of which a film 500 nm thick on a mirror, with no reflection at its front, absorbs 20.6 by direct transitions. With only the radiative loss of a perfect absorber with that gap, a film's efficiency would be 7.5%. With so indirect a gap a real film also absorbs with a phonon's help, as silicon does, and could be far more efficient.", "Spin–orbit coupling, which is left out, narrows the least direct gap by 0.07 eV, and may move the onsets by as much.", "The onsets share the error of HSE06's gap. In our tests on 27 semiconductors to which it gave under 1 eV, HSE06 missed the measured gap by 0.2 eV on average.", "The remaining notes are on the crystal's structure and ground state.", "The crystal's relaxation moved far from the starting structure.", "In r²SCAN+rVV10, a gap as narrow as this crystal's is often half the real one, or less."]}, "run_times": {"this_property": ["HSE06 single point with band energies (10 atoms, 80 k-points, bands at 2 k-points): 82 s on 16 vCPUs (Intel Xeon).", "r²SCAN+rVV10 single point with independent-particle optics (10 atoms, 120 k-points, 133 bands, k·p interpolation between the k-points): 2.6 min on 4 vCPUs (Intel Xeon).", "r²SCAN+rVV10 single point with independent-particle optics (10 atoms, 120 k-points, 1 k-point for the optics, 36 empty bands): 83 s on 4 vCPUs (Intel Xeon).", "Together these used 38 vCPU-minutes."]}}